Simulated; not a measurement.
{"step": "cyclo[CH(O)CH2CHCHCHCHCH2CH]* + O* → cyclo[C(O)CH2CHCHCHCHCH2CH]* + OH*", "face": "Cu(111)", "about": "Part of a network of reactions for the thermal atomic layer deposition of Cu on itself. The slab was cut from the crystal at rev-vdW-DF2's lattice (a = 3.608 Å), and is 6.2 Å thick, with its lowest 50% of atoms held. In rev-vdW-DF2's tests of this slab with Cl, CO and an adatom, a finer k-mesh than the energies' moved an energy of adsorption by up to 0.02 eV (1.4%), a wider cell (where the site was the same) by 0.03 eV (2.2%), and more held layers by 0.04 eV (3.0%), where the percentages are of those energies' mean size.", "method": "Plane-wave PAW DFT in our DFT code. rev-vdW-DF2 made the structures and vibrations, from starts that learned potentials proposed, and r²SCAN+rVV10, optB88-vdW and RPBE are single points on those structures. optB88-vdW is close kin to rev-vdW-DF2, so their agreement shows little, and RPBE has no dispersion, so it binds large fragments too weakly. A star marks what is adsorbed. Each fragment is alone in its cell on a clean face, where a film that grows is crowded and rough. Energies are electronic, with no zero-point energy unless they say so. The slab is Cu100, with its lowest 50 atoms held, in a cell of 1.41 nm² by 25 Å, with a dipole correction. Its k-mesh is 2×2 shifted for structures and 3×3 shifted for energies, which are extrapolated from a Gaussian smearing of 0.2 eV. Each energy had a search for lower electronic states. rev-vdW-DF2's also tested for a magnet, and the other methods have spin only where it found one. Wavenumbers are with the slab held still, so by the reduced mass the stretch of a bond to one of its atoms is too low, by up to about half where that atom is much the lighter. Reactants and products are each at their lowest found, and apart, from runs that aren't among those timed here. Atoms count as bonded within 1.22 times the sum of their covalent radii plus 0.1 Å, and hollows of different stacking aren't told apart.", "search": "The learned potential PET-MAD began 18 scans and 40 guesses with the bonds half made, and refined the lowest, which it also tried at 24 other places. Another learned potential climbed from 32 copies of the lowest tops. DFT tried 3 of the lowest paths, and a lower one may exist. Moves between sites and conformers are taken to be faster than the step. One calculator jumped between all these structures, which is the likely cause of any warning on its trajectory's energy.", "known_errors": ["Against 15 barriers of small molecules on Ru, Rh, Ir and NiAl, derived from measurements (three are those of functionals that match molecular beams, one of them RPBE), the mean absolute error was 0.41 eV (46% of the mean size) in rev-vdW-DF2, 0.50 (55%) in r²SCAN+rVV10, 0.35 (39%) in optB88-vdW and 0.16 (18%) in RPBE. On average rev-vdW-DF2 put the 7 from the gas 0.56 eV (77%) too low, the 5 splittings on the surface 0.29 eV (31%) too low and the 3 recombinations 0.28 eV (22%) too high. In rev-vdW-DF2, 29 differences between them of over 0.2 eV (0.87 on average) were 58% off, and 86% had the right sign. So rev-vdW-DF2 missed our pass mark (0.2 eV and 25%, with differences under 50% off and 85% right in sign). RPBE met it. Trends between faces are barely tested. No measured case had a halogen, a precursor or a large ligand, or was on Mo or a silicide.", "A random 162 steps were searched again on PET-MAD alone, about three times as hard and from another seed. In rev-vdW-DF2 its top was over 0.1 eV lower (about 14% of a typical barrier) in 24, and that much higher in 11. Only 10 of the lower ones were converged saddles that lead to the products, and those were at most 0.5 eV lower.", "As a test of the program alone, VASP made r²SCAN+rVV10 single points on the same structures for 1099 steps of smaller fragments without spin. Its barriers differed from our DFT code's by a mean 0.004 eV (0.6% of their mean size), and by at most 0.03."], "outcome": "The top is a saddle that was converged on DFT's forces, with a negative curvature along its mode. DFT relaxations from its two sides gave the structures before and after it. Those could stop at 0.05 eV/Å, so either may be a shelf and no true minimum.", "top_above_the_reactants_eV": {"rev-vdW-DF2": 1.24, "r²SCAN+rVV10": 1.57, "optB88-vdW": 1.17, "RPBE": 0.78, "range": "0.79 eV, 66% of their mean size (0.40 eV without RPBE)"}, "reaction_energy_eV": {"rev-vdW-DF2": -0.9, "r²SCAN+rVV10": -0.96, "optB88-vdW": -0.87, "RPBE": -0.88, "range": "0.09 eV, 10% of their mean size (0.09 eV without RPBE)", "signs": "agree"}, "rates": {"about": "By transition-state theory, at kT/h over the highest in free energy of the top and the two sides, with no tunnelling, diffusion or count of equivalent paths. Where two fragments meet, a constant is per site, and is to be multiplied by both coverages. The adsorbate's atoms vibrate harmonically on a rigid slab, with imaginary modes and those under 50 cm⁻¹ raised to that, which understates the entropy of what is loosely bound.", "°C": [200, 300, 400], "forward": {"rev-vdW-DF2_zero_point_change_to_the_top_eV": -0.16, "rev-vdW-DF2_prefactor_over_the_top_at_300_°C_per_s": "6.6e+13", "log10_rate_constant_per_s": {"rev-vdW-DF2": [2.3, 4.4, 5.9], "r²SCAN+rVV10": [-1.3, 1.4, 3.3], "optB88-vdW": [3.0, 4.9, 6.3], "RPBE": [7.1, 8.4, 9.3], "range": [8.4, 7.0, 6.0], "range_without_RPBE": [4.3, 3.5, 3.0]}}, "backward": {"rev-vdW-DF2_zero_point_change_to_the_top_eV": -0.12, "rev-vdW-DF2_prefactor_over_the_top_at_300_°C_per_s": "8.3e+12", "log10_rate_constant_per_s": {"rev-vdW-DF2": [-8.6, -4.8, -2.2], "r²SCAN+rVV10": [-12.8, -8.3, -5.2], "optB88-vdW": [-7.6, -4.0, -1.5], "RPBE": [-3.5, -0.7, 1.4], "range": [9.3, 7.6, 6.6], "range_without_RPBE": [5.2, 4.3, 3.7]}}}, "in_rev-vdW-DF2": {"apart": {"cyclo[CH(O)CH2CHCHCHCHCH2CH]*": "O to 2 Cu; C to 1 Cu (×5)", "O*": "O to 3 Cu", "OH*": "O to 3 Cu", "cyclo[C(O)CH2CHCHCHCHCH2CH]*": "O to 2 Cu; C to 1 Cu (×5)"}, "along_the_path": {"before": {"eV_against_the_top_on_the_structures_mesh": -0.85, "parting_C2–H3_Å": 1.11, "forming_H3–O20_Å": 2.6, "bonded": "O to 3 Cu (×2); C to 1 Cu"}, "top": {"eV_against_the_top_on_the_structures_mesh": 0.0, "parting_C2–H3_Å": 1.32, "forming_H3–O20_Å": 1.29, "bonded": "O to 2 Cu; C to 1 Cu; O to 3 Cu"}, "after": {"eV_against_the_top_on_the_structures_mesh": -1.44, "parting_C2–H3_Å": 3.33, "forming_H3–O20_Å": 0.97, "bonded": "O to 1 Cu; C to 1 Cu; O to 3 Cu"}}, "at_the_top": {"bonds_to_the_slab_Å": {"O1–Cu(s)": [1.97, 2.17], "C4–Cu(s)": [2.04], "O20–Cu(s)": [1.92, 1.95, 2.03]}, "own_bonds_Å": {"O1–C2": 1.36, "C2–H3": 1.32, "C2–C4": 1.52, "C4–C6": 1.54, "C6–C9": 1.49, "C9–C11": 1.36, "C11–C13": 1.45, "C13–C15": 1.35, "C2–C17": 1.53, "C15–C17": 1.51}, "bader_charge_e": -1.35, "bader_charges_e": {"O1": -1.06, "C2": 0.46, "C4": -0.16, "C6": 0.05, "C9": -0.07, "C11": -0.02, "C13": -0.02, "C15": -0.02, "C17": 0.05, "O20": -0.97}, "work_function_eV": {"clean": 5.04, "with_it": 4.5}, "d_band_centre_of_the_bonded_atoms_when_clean_eV": -2.45, "largest_move_of_a_slab_atom_Å": 0.22, "wavenumbers_cm-1": "1493i 41 61 83 98 126 180 205 216 249 291 298 312 358 380 452 498 517 559 593 666 729 744 776 815 833 862 899 934 950 969 973 1002 1023 1071 1110 1171 1196 1211 1215 1230 1262 1305 1314 1336 1370 1396 1411 1419 1579 1622 2867 2895 2897 2914 2935 2937 3006 3021 3042", "structure_Å": "O1 0.00 0.00 1.63; C2 -0.58 0.90 2.47; H3 0.05 2.01 2.13; C4 -2.00 1.35 2.18; H5 -2.11 2.41 2.46; C6 -3.06 0.56 2.98; H7 -2.84 0.68 4.06; H8 -4.04 1.01 2.80; C9 -3.11 -0.90 2.67; H10 -3.98 -1.25 2.09; C11 -2.28 -1.86 3.15; H12 -2.50 -2.89 2.86; C13 -1.21 -1.73 4.14; H14 -1.05 -2.66 4.70; C15 -0.39 -0.72 4.49; H16 0.30 -0.95 5.31; C17 -0.17 0.66 3.92; H18 -0.65 1.42 4.57; H19 0.92 0.86 4.00; O20 0.51 2.81 1.23; Cu(s) -0.74 -0.95 0.06; Cu(s) 0.63 1.24 -0.04; Cu(s) -2.15 1.33 0.14; Cu(s) -0.79 3.58 0.04; Cu(s) 1.92 3.55 0.10"}}, "notes": ["Whatever has over nine atoms other than H is in a wider cell than the rest. Each energy is taken against its own cell's clean slab."], "run_times": ["a search for a fragment's poses with the learned potential PET-MAD (119 atoms): 1,755 s on 16 vCPUs (Intel Xeon).", "a search for a step's saddles with the learned potential PET-MAD (120 atoms): 1,771 s on 16 vCPUs (Intel Xeon).", "rev-vdW-DF2 search for a saddle and its ends in our DFT code, with the learned potential PET-MAD choosing the steps, 2 runs (120 atoms): 1,358 to 2,153 s each on 16 vCPUs (AMD EPYC, Intel Xeon).", "rev-vdW-DF2 relaxation of a slab in our DFT code (100 atoms): 52 s on 16 vCPUs (AMD EPYC).", "rev-vdW-DF2 single point on a slab in our DFT code, with a search for lower electronic states, 3 runs (100 to 120 atoms): 39 to 812 s each on 16 vCPUs (AMD EPYC, Intel Xeon).", "r²SCAN+rVV10 single point on a slab in our DFT code, with a search for lower electronic states, 2 runs (100 to 120 atoms): 264 to 364 s each on 16 vCPUs (AMD EPYC).", "optB88-vdW single point on a slab in our DFT code, with a search for lower electronic states, 2 runs (100 to 120 atoms): 114 to 194 s each on 16 vCPUs (Intel Xeon).", "RPBE single point on a slab in our DFT code, with a search for lower electronic states, 2 runs (100 to 120 atoms): 105 to 118 s each on 16 vCPUs (Intel Xeon).", "searches for saddles and their ends with a learned potential, and not DFT (120 atoms): 33 s on one shared H100.", "rev-vdW-DF2 force constants of an adsorbate by finite differences in our DFT code, 4 runs (120 atoms): 1,201 to 1,448 s each on 16 vCPUs (AMD EPYC, Intel Xeon)."]}